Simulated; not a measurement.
{"material": "amorphous B₃₈Si₃₇Al₂₅ oxynitride with 36% N", "family": "silicate glasses and oxynitrides", "design": {"base": "Al", "second": "Si", "second_percent": 37, "third": "B", "third_percent": 38, "fourth": null, "fourth_percent": 0, "nitrogen": 36}, "nominal_atomic_percent": {"Al": 10.3, "B": 15.65, "N": 21.17, "O": 37.64, "Si": 15.24}, "method": "One cell of this glass, which learned potentials quenched from the melt and DFT then relaxed. One cell's values scatter about the glass's. Springs kept the hot anions from pairing. So fast a quench leaves more disorder than a real glass has, and the composition may really crystallise or unmix. VASP then calculated the cells in r²SCAN+rVV10 at one k-point, without spin. A cell counts as relaxed if no force is over 0.15 eV/Å. A learned potential proposes how the ions follow a strain or a field, and directions in which it slides are pinned. That can leave one cell's modulus a fifth too high. The moduli are Voigt's averages, an upper bound. Neighbours are counted within 1.32 times the cation's usual distance to its three nearest anions, and their means are over the cations. The mean bond length averages each kind of bond's median. The formation energy is from the elements' crystals and molecules, whose runs had their own cutoff and k-meshes, with no correction. The electrons' responses are plain r²SCAN's. The spectrum is of independent electrons on a finer mesh, with the empty bands raised by HSE06's shift. Tauc's line is fitted where α is 30,000 to 200,000 per cm, and no gap is given where it ends well below the cells' lowest transitions. The index is at 633 nm, from ε∞ in a finite field, with that spectrum's dispersion.", "check_against_measurements": {"summary": "Against measurements on dense films and bulk glasses of oxides and oxynitrides, this method's mean error, and its root-mean-square error in a change, were: density 1% low and 5% (45 cases); Young's modulus 18% low and 21% (29 cases); index 1% high and 3% (34 cases); dielectric constant κ 3% low and 37% (76 cases); Tauc gap 13% low and 23% (31 cases, and 1 with no value). Over amorphous materials of all sorts, they were 1% high and 2% for 50 bond lengths, and 1% high and 13% for 53 coordination numbers. No formation energy or thermal conductivity was compared.", "properties": {"density": {"bar": "met", "least_change_taken_as_resolved": "12%"}, "Young's modulus": {"bar": "missed, with an error in a change of 21% (23% among films), against a bar of 11% and 64% for predicting no change", "least_change_taken_as_resolved": "26%"}, "refractive index": {"bar": "missed, with an error in a change of 4.1% among films, against a bar of 3.5% and 19% for predicting no change", "least_change_taken_as_resolved": "7%"}, "dielectric constant κ": {"bar": "missed, with an error in a change of 37% (45% among films), against a bar of 15% and 90% for predicting no change", "least_change_taken_as_resolved": "45%"}, "Tauc gap": {"bar": "missed, with an error in a change of 23%, against a bar of 9% and 39% for predicting no change", "least_change_taken_as_resolved": "26%"}, "mean bond length": {"bar": "missed, with an error in a change of 2.7% among films, against a bar of 2% and 22% for predicting no change", "least_change_taken_as_resolved": "4%"}, "mean coordination number": {"bar": "missed, with an error in a change of 13% (15% among films), against a bar of 10% and 69% for predicting no change", "least_change_taken_as_resolved": "17%"}}}, "caution": "Some of these results are doubtful; see the notes after them.", "atoms_in_the_cell": {"Al": 10, "B": 15, "N": 21, "O": 36, "Si": 15}, "density_g_per_cm3": 2.544, "youngs_modulus_gpa": 106.141, "mean_coordination": 3.75, "mean_bond_length_angstrom": 1.653, "formation_energy_ev_per_atom": -2.109, "bulk_modulus_gpa": 85.683, "shear_modulus_gpa": 41.028, "failures": [], "structure_from_the_learned_potential": {"cubic_cell_side_angstrom": 10.404, "positions_angstrom": {"Al": [[10.12, 1.608, 6.817], [7.486, 0.143, 5.423], [4.624, 5.16, 1.081], [2.937, 0.49, 8.559], [6.823, 3.358, 1.059], [2.186, 0.816, 5.905], [9.323, 8.23, 4.19], [7.645, 5.904, 5.724], [9.892, 5.509, 0.726], [2.671, 6.077, 2.471]], "B": [[1.244, 8.288, 2.438], [9.876, 6.231, 5.739], [8.795, 3.555, 2.646], [5.775, 9.376, 7.416], [1.749, 9.058, 10.184], [1.848, 7.247, 8.435], [2.638, 7.527, 0.309], [5.212, 4.83, 8.475], [3.756, 3.186, 2.056], [9.15, 9.205, 6.883], [0.17, 2.366, 4.013], [0.219, 1.607, 1.675], [3.779, 8.777, 6.779], [0.73, 0.577, 8.896], [9.267, 0.299, 0.019]], "N": [[2.896, 10.37, 4.32], [2.565, 8.064, 9.381], [6.378, 10.114, 8.559], [7.578, 2.816, 2.67], [6.17, 9.501, 6.055], [2.875, 4.254, 1.594], [9.038, 6.329, 4.426], [4.521, 3.974, 7.566], [1.236, 1.067, 7.624], [4.372, 1.548, 9.01], [9.069, 6.16, 6.883], [0.782, 5.835, 5.262], [8.653, 8.545, 8.08], [1.679, 10.403, 9.79], [3.595, 5.147, 5.241], [8.769, 6.207, 9.796], [1.59, 8.302, 1.0], [3.53, 2.106, 5.567], [6.157, 6.68, 4.964], [2.331, 7.726, 3.257], [9.856, 3.64, 3.7]], "O": [[6.284, 5.648, 8.515], [2.371, 3.129, 9.484], [0.55, 1.866, 5.255], [6.476, 5.289, 0.714], [0.55, 5.782, 2.377], [3.112, 9.959, 7.041], [4.956, 8.722, 3.642], [4.519, 5.817, 2.848], [8.857, 4.27, 1.452], [2.057, 4.021, 6.754], [5.068, 3.384, 1.64], [6.685, 7.802, 9.927], [3.32, 2.159, 2.789], [6.605, 2.153, 7.611], [0.423, 1.496, 3.018], [5.513, 1.298, 3.801], [9.762, 0.683, 1.204], [5.661, 3.942, 4.244], [0.504, 7.264, 8.535], [7.681, 9.077, 4.197], [4.615, 4.451, 9.746], [9.785, 0.693, 9.194], [0.896, 5.035, 10.292], [7.436, 1.965, 5.224], [9.108, 2.916, 7.164], [3.453, 6.595, 0.839], [4.772, 8.459, 7.679], [0.007, 8.602, 2.909], [2.462, 6.544, 7.442], [8.867, 0.193, 6.578], [3.514, 8.095, 5.648], [9.829, 8.629, 5.857], [0.734, 2.597, 0.929], [6.782, 2.169, 10.173], [8.223, 9.848, 0.088], [7.13, 4.342, 6.176]], "Si": [[6.083, 1.366, 8.933], [7.077, 6.225, 9.886], [5.035, 5.484, 4.369], [7.61, 2.946, 6.677], [3.35, 8.753, 4.123], [7.499, 9.076, 9.274], [2.179, 5.558, 6.18], [9.357, 6.943, 8.341], [3.867, 3.149, 8.946], [1.71, 3.777, 0.417], [3.569, 3.655, 6.163], [10.339, 5.309, 3.83], [3.875, 1.324, 4.087], [6.135, 8.376, 4.708], [6.502, 2.592, 3.922]]}}, "structure_relaxed_by_dft": {"cubic_cell_side_angstrom": 10.4, "positions_angstrom": {"Al": [[10.113, 1.606, 6.831], [7.475, 0.154, 5.424], [4.629, 5.162, 1.081], [2.937, 0.465, 8.558], [6.824, 3.36, 1.051], [2.183, 0.811, 5.909], [9.315, 8.234, 4.192], [7.647, 5.898, 5.715], [9.891, 5.505, 0.716], [2.67, 6.063, 2.469]], "B": [[1.248, 8.287, 2.445], [9.88, 6.235, 5.738], [8.786, 3.557, 2.642], [5.77, 9.373, 7.414], [1.745, 9.057, 10.196], [1.847, 7.261, 8.428], [2.642, 7.52, 0.311], [5.214, 4.825, 8.467], [3.757, 3.174, 2.049], [9.145, 9.196, 6.883], [0.165, 2.373, 4.023], [0.221, 1.627, 1.671], [3.779, 8.752, 6.778], [0.735, 0.581, 8.909], [9.254, 0.305, 0.03]], "N": [[2.893, 10.356, 4.328], [2.565, 8.06, 9.384], [6.378, 10.109, 8.558], [7.576, 2.808, 2.661], [6.148, 9.51, 6.051], [2.87, 4.247, 1.602], [9.036, 6.335, 4.417], [4.529, 3.96, 7.566], [1.239, 1.064, 7.628], [4.367, 1.54, 8.998], [9.068, 6.157, 6.877], [0.789, 5.836, 5.254], [8.633, 8.537, 8.07], [1.683, 0.006, 9.807], [3.594, 5.142, 5.244], [8.775, 6.199, 9.784], [1.578, 8.297, 1.006], [3.523, 2.104, 5.556], [6.16, 6.678, 4.957], [2.336, 7.713, 3.253], [9.842, 3.641, 3.703]], "O": [[6.293, 5.638, 8.514], [2.374, 3.123, 9.488], [0.537, 1.862, 5.263], [6.473, 5.292, 0.717], [0.562, 5.776, 2.368], [3.105, 9.935, 7.04], [4.954, 8.72, 3.628], [4.515, 5.81, 2.85], [8.841, 4.292, 1.455], [2.061, 4.01, 6.759], [5.071, 3.387, 1.634], [6.683, 7.792, 9.926], [3.331, 2.132, 2.768], [6.588, 2.128, 7.571], [0.461, 1.528, 3.012], [5.515, 1.289, 3.81], [9.731, 0.716, 1.218], [5.656, 3.935, 4.245], [0.501, 7.318, 8.513], [7.674, 9.078, 4.209], [4.604, 4.457, 9.747], [9.779, 0.695, 9.202], [0.914, 5.064, 10.28], [7.45, 1.973, 5.21], [9.099, 2.913, 7.182], [3.457, 6.592, 0.845], [4.777, 8.443, 7.679], [0.016, 8.605, 2.928], [2.447, 6.532, 7.443], [8.867, 0.195, 6.569], [3.527, 8.076, 5.636], [9.831, 8.617, 5.858], [0.712, 2.62, 0.908], [6.786, 2.185, 10.143], [8.228, 9.823, 0.102], [7.12, 4.344, 6.178]], "Si": [[6.079, 1.364, 8.916], [7.082, 6.22, 9.881], [5.033, 5.485, 4.372], [7.606, 2.946, 6.671], [3.348, 8.743, 4.115], [7.493, 9.069, 9.276], [2.175, 5.547, 6.177], [9.357, 6.944, 8.331], [3.87, 3.143, 8.948], [1.707, 3.787, 0.411], [3.577, 3.648, 6.162], [10.332, 5.313, 3.824], [3.87, 1.315, 4.084], [6.123, 8.378, 4.707], [6.5, 2.589, 3.912]]}}, "notes_on_the_results": {"known_limit": "Over the 6 cells of amorphous B₃₈Si₃₇Al₂₅ oxynitride with 36% N, 6 of the 94 B atoms have only two neighbours. The learned potential's fast quench often leaves such atoms, so boron's coordination here, and the properties that depend on it, needn't be a real glass's."}, "run_times": ["melt and quench on the learned potential PET-MAD-S 1.6 (with VASP's single points, to correct its pressure), 6 runs (97 to 102 atoms): 5,104 to 5,882 s each on 4 vCPUs (AMD EPYC).", "r²SCAN+rVV10 relaxation in VASP, 6 runs (97 to 102 atoms): 255 to 759 s each on 16 vCPUs (AMD EPYC).", "r²SCAN response to a field in VASP, 4 runs (97 to 102 atoms): 731 to 1,275 s each on 16 vCPUs (AMD EPYC, Intel Xeon).", "r²SCAN+rVV10 force constants in VASP, 4 runs (97 to 102 atoms): 317 to 476 s each on 16 vCPUs (AMD EPYC, Intel Xeon).", "r²SCAN+rVV10 elastic constants in VASP, 6 runs (97 to 102 atoms): 609 to 810 s each on 16 vCPUs (AMD EPYC, Intel Xeon).", "HSE06 levels in VASP, 4 runs (97 to 102 atoms): 97 to 142 s each on 16 vCPUs (AMD EPYC, Intel Xeon).", "r²SCAN optical spectrum in VASP, 4 runs (97 to 102 atoms): 337 to 486 s each on 16 vCPUs (AMD EPYC, Intel Xeon)."]}